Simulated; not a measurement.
{"material": "amorphous Sc₀.₉La₀.₁O₀.₉₁N₀.₃₉ on GaN", "family": "amorphous insulators on GaN and silicon carbide", "design": {"channel": "GaN", "host": "Sc", "guest": "La", "share": 0.1, "nitrogen": 0.3}, "what": "one cell of amorphous Sc₀.₉La₀.₁O₀.₉₁N₀.₃₉", "formula": "La5Sc41N18O42", "method": "Quenched from the melt with the learned potential PET-MAD, which also gave the vibrations, and relaxed with its cell in r²SCAN (our DFT code). The gap with vibrations is from one snapshot, so its difference from the gap at rest is noisy. A gap is at Γ. It passes over one filled level for every 20 anions, and up to as many empty ones that are spread over fewer than ten atoms. The optical permittivity is from r²SCAN in VASP.", "check_against_measurements": {"summary": "Barriers for holes were compared with 18 photoemission values from three groups, mostly of simple oxides on GaN. A change of insulator within one group's values was 0.63 eV off, against 1.03 eV for predicting no change, but among the metal oxides alone it was hardly better than predicting no change. Barriers for electrons failed the same check (1.6 eV off, no better than no change), and oxynitrides, the interface's own dipole and the other properties are unchecked.", "properties": {"barrier for holes": {"bar": "missed, with an error in a change of 0.63 eV, where 0.5 was allowed and predicting no change gives 1.03", "least_change_taken_as_resolved": "0.65 eV"}}, "failed": {"barrier for electrons": "an error in a change of 1.63 eV, against a bar of 0.50 and 1.60 for predicting no change"}}, "known_limit": "Against 12 measured cases on GaN and SiC, ten of this method's conduction edges were within about 0.8 eV, as often high as low. MgO's was about 3 eV too low, and that of an oxide of Al and Ti 1.5 eV too high. So a change in the barrier for electrons between insulators was no better than predicting none.", "caveats": ["By our own rule, a cell is partly crystallised if its cations' strongest Bragg peak is over half a perfect crystal's. Glassy ones have 0.15 to 0.4 of it, and some lie between.", "The hybrid's gaps of these glasses can miss those of real films by about 2 eV either way. Silica's is 9.9 eV against a measured 8.9 (Afanas'ev and Stesmans, 2000), and MgO's barriers on GaN are 2.3 eV for holes and 0.1 for electrons, against a measured 1.2 and 2.8 (Supardan and colleagues, 2019)."], "quench_ps": 14.1, "partly_crystallised": false, "gap_ev": {"r2scan": 3.095, "hse06": 3.886, "dielectric_dependent_pbe0": 4.261, "dielectric_dependent_pbe0_with_vibrations": 4.027}, "cations": {"La": {"anions_around": 6.0, "median_bond_angstrom": 2.451}, "Sc": {"anions_around": 5.293, "median_bond_angstrom": 2.124}}, "largest_force_left_ev_angstrom": 0.051, "structure_from_learned_potential": {"lattice_angstrom": [[11.332, 0.0, 0.0], [0.0, 11.332, 0.0], [0.0, 0.0, 11.332]], "sites_fractional": [["O", 0.4275, 0.8778, 0.7396], ["La", 0.1066, 0.5055, 0.3186], ["Sc", 0.8566, 0.3605, 0.1489], ["Sc", 0.12, 0.4737, 0.0237], ["Sc", 0.5856, 0.7441, 0.1975], ["Sc", 0.5124, 0.7944, 0.87], ["O", 0.5887, 0.9932, 0.9174], ["O", 0.2962, 0.4443, 0.3909], ["O", 0.3344, 0.9497, 0.4015], ["N", 0.5831, 0.9589, 0.5382], ["O", 0.3224, 0.3662, 0.8787], ["O", 0.9231, 0.6528, 0.3535], ["Sc", 0.8966, 0.5861, 0.5177], ["Sc", 0.7274, 0.9427, 0.6428], ["N", 0.9723, 0.5121, 0.1301], ["Sc", 0.8137, 0.0434, 0.1601], ["La", 0.8865, 0.2106, 0.3905], ["Sc", 0.4366, 0.3258, 0.7338], ["La", 0.7068, 0.1948, 0.859], ["Sc", 0.0965, 0.7046, 0.8395], ["O", 0.0747, 0.2946, 0.3232], ["O", 0.5154, 0.1588, 0.7327], ["O", 0.3888, 0.2672, 0.2589], ["N", 0.0415, 0.8895, 0.4027], ["N", 0.766, 0.122, 0.6492], ["Sc", 0.3234, 0.7161, 0.0569], ["Sc", 0.169, 0.9829, 0.7479], ["N", 0.2066, 0.6204, 0.9598], ["O", 0.7728, 0.367, 0.9948], ["Sc", 0.9884, 0.9648, 0.9287], ["N", 0.2762, 0.0937, 0.8483], ["O", 0.6879, 0.7875, 0.3433], ["Sc", 0.0812, 0.4879, 0.6807], ["O", 0.5536, 0.3307, 0.5823], ["O", 0.2195, 0.6852, 0.4201], ["Sc", 0.8663, 0.4501, 0.8681], ["N", 0.9874, 0.6533, 0.6678], ["Sc", 0.1538, 0.2943, 0.5127], ["Sc", 0.159, 0.2303, 0.8494], ["N", 0.2081, 0.9011, 0.5937], ["O", 0.0359, 0.4823, 0.8603], ["Sc", 0.4398, 0.0323, 0.8215], ["N", 0.0256, 0.0941, 0.8069], ["Sc", 0.2456, 0.9831, 0.0051], ["Sc", 0.0878, 0.1864, 0.1721], ["O", 0.5459, 0.1605, 0.3932], ["O", 0.9041, 0.8456, 0.1844], ["O", 0.678, 0.8213, 0.7772], ["N", 0.7494, 0.3433, 0.2937], ["Sc", 0.326, 0.5447, 0.8432], ["Sc", 0.5825, 0.2655, 0.2425], ["O", 0.7454, 0.5662, 0.8078], ["O", 0.2821, 0.1756, 0.4557], ["O", 0.7919, 0.0163, 0.3425], ["O", 0.0774, 0.0173, 0.0747], ["O", 0.6419, 0.1078, 0.1626], ["Sc", 0.8664, 0.8503, 0.3853], ["Sc", 0.1062, 0.7729, 0.5273], ["O", 0.4569, 0.7425, 0.4845], ["Sc", 0.641, 0.4676, 0.675], ["Sc", 0.5075, 0.9992, 0.0875], ["O", 0.0406, 0.1495, 0.5278], ["O", 0.4488, 0.6412, 0.9289], ["O", 0.8991, 0.7967, 0.8814], ["Sc", 0.9472, 0.1909, 0.6818], ["N", 0.1408, 0.8706, 0.882], ["O", 0.1008, 0.3044, 0.6955], ["O", 0.6343, 0.7657, 0.0234], ["O", 0.3167, 0.3583, 0.6014], ["O", 0.5023, 0.3765, 0.1015], ["O", 0.3949, 0.8754, 0.9837], ["Sc", 0.6033, 0.1548, 0.5741], ["Sc", 0.3437, 0.0939, 0.2881], ["Sc", 0.876, 0.6574, 0.1839], ["Sc", 0.3396, 0.286, 0.0678], ["O", 0.4721, 0.5223, 0.7132], ["N", 0.7082, 0.5628, 0.528], ["O", 0.2303, 0.8229, 0.1741], ["Sc", 0.3478, 0.789, 0.3148], ["N", 0.9107, 0.187, 0.1809], ["N", 0.0285, 0.4546, 0.5087], ["O", 0.8199, 0.0197, 0.9815], ["O", 0.2524, 0.4401, 0.1427], ["N", 0.4996, 0.9019, 0.2365], ["Sc", 0.8299, 0.7145, 0.7332], ["La", 0.6057, 0.5104, 0.9898], ["La", 0.3525, 0.5704, 0.5445], ["Sc", 0.6835, 0.4962, 0.3505], ["N", 0.8099, 0.8039, 0.5617], ["O", 0.2221, 0.6012, 0.7095], ["O", 0.1438, 0.2776, 0.0234], ["O", 0.1651, 0.0612, 0.2779], ["N", 0.36, 0.1027, 0.0968], ["O", 0.8441, 0.3269, 0.7558], ["Sc", 0.6438, 0.74, 0.5038], ["Sc", 0.402, 0.8944, 0.5602], ["N", 0.4261, 0.6533, 0.2052], ["O", 0.528, 0.4244, 0.352], ["Sc", 0.3964, 0.4734, 0.2381], ["Sc", 0.6096, 0.9853, 0.3557], ["Sc", 0.0813, 0.9045, 0.2247], ["Sc", 0.7418, 0.8704, 0.9368], ["Sc", 0.1611, 0.0217, 0.4606], ["Sc", 0.4107, 0.3051, 0.4465], ["O", 0.5933, 0.3641, 0.8304], ["O", 0.7099, 0.5892, 0.1891]]}, "structure_after_r2scan": {"lattice_angstrom": [[11.33, 0.095, 0.002], [0.095, 11.138, 0.089], [0.002, 0.089, 11.503]], "sites_fractional": [["O", 0.4275, 0.8786, 0.7409], ["La", 0.107, 0.5146, 0.3208], ["Sc", 0.8588, 0.3636, 0.1413], ["Sc", 0.1212, 0.4698, 0.0273], ["Sc", 0.5857, 0.7455, 0.1963], ["Sc", 0.51, 0.7926, 0.8704], ["O", 0.5893, 0.019, 0.913], ["O", 0.3012, 0.4476, 0.387], ["O", 0.337, 0.9488, 0.4075], ["N", 0.5955, 0.9449, 0.5338], ["O", 0.3197, 0.3693, 0.8751], ["O", 0.9131, 0.6478, 0.3562], ["Sc", 0.8902, 0.5909, 0.5326], ["Sc", 0.7391, 0.938, 0.6369], ["N", 0.9754, 0.5135, 0.1349], ["Sc", 0.8196, 0.041, 0.1649], ["La", 0.884, 0.2084, 0.3881], ["Sc", 0.4282, 0.3216, 0.7285], ["La", 0.721, 0.1953, 0.8591], ["Sc", 0.0959, 0.7118, 0.8381], ["O", 0.0746, 0.3002, 0.3316], ["O", 0.4819, 0.1459, 0.6991], ["O", 0.3874, 0.2649, 0.2573], ["N", 0.0451, 0.8892, 0.4008], ["N", 0.7647, 0.1193, 0.6482], ["Sc", 0.3206, 0.7123, 0.0571], ["Sc", 0.1621, 0.9951, 0.7476], ["N", 0.1991, 0.6219, 0.9551], ["O", 0.7855, 0.3697, 0.9805], ["Sc", 0.9868, 0.9697, 0.9342], ["N", 0.2681, 0.1002, 0.8506], ["O", 0.6879, 0.7861, 0.3428], ["Sc", 0.0911, 0.4792, 0.6897], ["O", 0.5528, 0.3298, 0.5795], ["O", 0.2242, 0.6914, 0.4153], ["Sc", 0.8772, 0.459, 0.8441], ["N", 0.9578, 0.6021, 0.725], ["Sc", 0.1531, 0.297, 0.5104], ["Sc", 0.1431, 0.2432, 0.8566], ["N", 0.2064, 0.9037, 0.5965], ["O", 0.0482, 0.4165, 0.8724], ["Sc", 0.4333, 0.0364, 0.8212], ["N", 0.0124, 0.1038, 0.8112], ["Sc", 0.2455, 0.9899, 0.0033], ["Sc", 0.0936, 0.1908, 0.1818], ["O", 0.545, 0.1559, 0.3934], ["O", 0.907, 0.8479, 0.1893], ["O", 0.6745, 0.8326, 0.7772], ["N", 0.7516, 0.3451, 0.2859], ["Sc", 0.3259, 0.5476, 0.8401], ["Sc", 0.5841, 0.264, 0.2426], ["O", 0.7237, 0.5671, 0.8142], ["O", 0.2815, 0.1766, 0.4539], ["O", 0.7975, 0.0132, 0.3462], ["O", 0.0783, 0.0198, 0.0773], ["O", 0.6449, 0.0991, 0.1711], ["Sc", 0.872, 0.8426, 0.3837], ["Sc", 0.113, 0.7757, 0.5224], ["O", 0.4604, 0.7396, 0.4894], ["Sc", 0.6434, 0.4561, 0.6733], ["Sc", 0.5131, 0.995, 0.084], ["O", 0.0381, 0.1481, 0.5269], ["O", 0.4472, 0.6387, 0.9317], ["O", 0.8929, 0.8088, 0.8838], ["Sc", 0.9428, 0.1951, 0.6752], ["N", 0.139, 0.8793, 0.88], ["O", 0.1021, 0.2952, 0.6865], ["O", 0.6259, 0.797, 0.0283], ["O", 0.3121, 0.3613, 0.5971], ["O", 0.5067, 0.3709, 0.102], ["O", 0.3948, 0.8769, 0.9808], ["Sc", 0.5999, 0.1502, 0.5706], ["Sc", 0.3542, 0.0861, 0.2842], ["Sc", 0.8742, 0.6587, 0.1857], ["Sc", 0.3429, 0.284, 0.068], ["O", 0.4674, 0.5169, 0.7137], ["N", 0.7077, 0.5555, 0.5257], ["O", 0.2317, 0.8199, 0.1732], ["Sc", 0.3499, 0.7902, 0.3147], ["N", 0.9157, 0.1876, 0.1855], ["N", 0.0477, 0.4789, 0.517], ["O", 0.82, 0.0304, 0.9881], ["O", 0.2565, 0.4518, 0.1414], ["N", 0.4941, 0.9065, 0.2401], ["Sc", 0.8187, 0.7114, 0.7527], ["La", 0.6087, 0.4975, 0.9815], ["La", 0.3487, 0.5703, 0.5449], ["Sc", 0.6849, 0.4986, 0.3464], ["N", 0.8278, 0.7844, 0.567], ["O", 0.2151, 0.6128, 0.7102], ["O", 0.1568, 0.2735, 0.0375], ["O", 0.1729, 0.0587, 0.2771], ["N", 0.3666, 0.1006, 0.0952], ["O", 0.8302, 0.3435, 0.73], ["Sc", 0.6431, 0.7394, 0.5026], ["Sc", 0.4073, 0.8959, 0.5633], ["N", 0.4292, 0.6556, 0.2046], ["O", 0.5326, 0.4196, 0.3472], ["Sc", 0.3996, 0.474, 0.2364], ["Sc", 0.6151, 0.9821, 0.3514], ["Sc", 0.0854, 0.9059, 0.2235], ["Sc", 0.7342, 0.8904, 0.9322], ["Sc", 0.1658, 0.0255, 0.4583], ["Sc", 0.4096, 0.3031, 0.4434], ["O", 0.5858, 0.3449, 0.829], ["O", 0.7094, 0.5919, 0.1816]]}, "run_times": ["r²SCAN and HSE06 on the channel's crystal in our DFT code (4 atoms): 11 s on 16 vCPUs (Intel Xeon).", "melt, quench and vibrations of the glass with PET-MAD, 6 runs (106 atoms): 1,883 to 1,983 s each on 4 vCPUs (AMD EPYC).", "r²SCAN relaxation of the glass in our DFT code, 6 runs (106 atoms): 200 to 492 s each on 16 vCPUs (AMD EPYC, Intel Xeon).", "levels of the glass in our DFT code, once with HSE06 and twice with dielectric-dependent PBE0, 6 runs (106 atoms): 253 to 581 s each on 16 vCPUs (AMD EPYC, Intel Xeon).", "melt and quench of the insulator on the channel with PET-MAD, 10 runs (291 atoms): 718 to 1,603 s each on 16 vCPUs (AMD EPYC, Intel Xeon).", "r²SCAN relaxation of the stack in our DFT code, 10 runs (381 atoms): 400 to 1,155 s each on 16 vCPUs (AMD EPYC, Intel Xeon)."]}